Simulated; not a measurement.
{"formula": "BeS", "space_group": "F-43m", "property": "relaxed structure and ground state", "method": {"name": "SCAN", "program": "VASP 6.6.1", "in_general": "The crystal is relaxed with density functional theory in VASP, a plane-wave PAW code, using SCAN, a meta-GGA functional, with spin. DFT starts from a learned potential's guess (PET-MAD or PET-OMat) where that lies near the starting structure, and from the starting structure too where the guess goes far. A few collinear magnetic orders are tried wherever a moment survives, and the relaxation keeps the starting symmetry unless such an order lowers it. All this is at 0 K, for perfectly ordered crystals, without zero-point energy, spin–orbit coupling, a Hubbard U or long-range dispersion forces. VASP gives the energies, forces and stresses, and our own optimiser moves the atoms and the cell, with the stress corrected for the finite cutoff."}, "values": {"volume_Å3_per_atom": 14.37, "density_g_per_cm3": 2.37, "formation_energy_eV_per_atom": -1.258, "band_gap_eV": 3.61, "least_direct_gap_eV": 6.24, "magnetic_order": "none"}, "structure": {"cell": {"a": 4.862}, "sites": [["Be", "4a", 0, 0, 0], ["S", "4c", 0.25, 0.25, 0.25]], "relaxed_in": "SCAN", "starting_structure": "a measured one from the Crystallography Open Database", "before_relaxation": {"space_group": "F-43m", "cell": {"a": 4.85}, "sites": [["Be", "4a", 0, 0, 0], ["S", "4c", 0.25, 0.25, 0.25]]}}, "measured": ["Measured at an unlisted temperature: a = 4.850 Å (Wyckoff, Crystal Structures, volume 1, 1963; COD 9008836). That cell is probably in the old kX units, and so may be 0.2% too short. The relaxed volume is 0.7% larger."], "notes_on_the_results": {"notes": ["Relaxed BeS: space group F-43m, 2 atoms in the primitive cell, 14.37 Å³ per atom, 2.37 g/cm³", "Neighbours: Be has 4 S at 2.11 Å [BeS₄ tetrahedron]. S has 4 Be at 2.11 Å. The shortest Be–Be distance is 3.44 Å.", "Formation energy: −1.258 eV per atom, from hcp Be (space group P6_3/mmc) and orthorhombic S₈ (space group Fddd).", "Magnetism: no moments survive from a start with parallel spins.", "Band gap (SCAN): 3.61 eV, indirect, from Γ to X. The least direct gap is 6.24 eV, at a point near k = (0.1, 0.04, 0.01). Here k is in the reciprocal axes of the conventional cell."]}, "run_times": {"this_calculation": ["VASP, SCAN single point, 2 runs (2 atoms): 8 s (9×9×9 k-mesh) and 9 s (6×6×6 k-mesh, spin-polarised, light settings) on 4 vCPUs.", "The learned potential PET-OMat, finite-difference Hessian to precondition DFT's relaxation (2 atoms): 7 s on 4 vCPUs (Intel Xeon).", "VASP, SCAN relaxation (2 atoms, 6×6×6 k-mesh, 3 steps): 17 s on 4 vCPUs (AMD EPYC).", "VASP, SCAN single point with band energies (2 atoms, 7×7×7 k-mesh, bands at 153 k-points): 35 s on 4 vCPUs (AMD EPYC).", "Together these used 5.1 vCPU-minutes."]}}